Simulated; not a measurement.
{"formula": "C40H18F10O8", "space_group": "P-1", "property": "relaxed structure and formation energy", "method": {"name": "r²SCAN+rVV10", "program": "dft", "known_error": "On molecular and organic crystals with hydrogen in our tests, none with a Hubbard U, it put 14 formation energies 0.1 eV per atom below their measured enthalpies, and made volumes 5% too small, on average. Its competing phases and elements may have used any of our builds. Put on one zero, their energies agreed within 0.13 meV per atom in nine of ten, but about one magnetic run in fifty ended in another state."}, "notes": ["The hull is built from a list of measured and predicted phases of these elements, in the same method. Most of those were relaxed by a learned potential and then loosely by DFT, which in a few left the potential's cell as it was.", "The formation energy leaves out zero-point energy, which matters with so much hydrogen.", "The cohesive energy is relative to free atoms, and not to free molecules.", "An organic compound can lie far above the hull and still keep, since its bonds change only over high barriers.", "The groups are judged by their atoms' distances, and leave out bonds to metals.", "A label such as C1 counts that element's sites, in the structure's order.", "The formation energy is relative to graphite, H₂ molecules, O₂ molecules and F₂ molecules.", "Our list of phases has no other structure of this formula, so none was compared.", "In a crystal of molecules, the gap in r²SCAN+rVV10 was typically 35 to 45% narrower than by G₀W₀ in our tests."], "structure": {"cell": {"a": 5.829, "b": 7.227, "c": 19.046, "alpha": 96.25, "beta": 92.34, "gamma": 92.85}, "sites": [["C", "2i", 0.0051, 0.0816, 0.0213], ["C", "2i", 0.0147, 0.2269, 0.06], ["C", "2i", 0.0357, 0.3996, 0.1065], ["C", "2i", 0.0615, 0.6343, 0.6795], ["C", "2i", 0.0842, 0.1406, 0.6143], ["C", "2i", 0.0844, 0.1253, 0.6862], ["C", "2i", 0.0898, 0.6531, 0.6085], ["C", "2i", 0.2231, 0.6606, 0.8049], ["C", "2i", 0.2445, 0.6827, 0.7287], ["C", "2i", 0.2738, 0.224, 0.5864], ["C", "2i", 0.273, 0.1892, 0.7312], ["C", "2i", 0.2726, 0.1599, 0.8075], ["C", "2i", 0.2988, 0.7229, 0.5867], ["C", "2i", 0.4552, 0.7507, 0.7067], ["C", "2i", 0.4622, 0.2909, 0.6301], ["C", "2i", 0.4609, 0.2737, 0.7017], ["C", "2i", 0.4811, 0.7721, 0.6359], ["C", "2i", 0.4904, 0.9117, 0.0963], ["C", "2i", 0.4936, 0.7359, 0.0529], ["C", "2i", 0.4977, 0.5844, 0.0189], ["H", "2i", 0.0514, 0.3865, 0.4298], ["H", "2i", 0.1005, 0.4191, 0.3031], ["H", "2i", 0.0835, 0.5, 0.9105], ["H", "2i", 0.2111, 0.4603, 0.1083], ["H", "2i", 0.3196, 0.7384, 0.5313], ["H", "2i", 0.324, 0.9729, 0.0924], ["H", "2i", 0.3564, 0.1735, 0.3811], ["H", "2i", 0.3759, -0.0113, 0.9172], ["H", "2i", 0.4048, 0.213, 0.2542], ["O", "2i", 0.0028, 0.6295, 0.8206], ["O", "2i", 0.1071, 0.1733, 0.8433], ["O", "2i", 0.3838, 0.6691, 0.8478], ["O", "2i", 0.4807, 0.113, 0.829], ["F", "2i", 0.0977, 0.9607, 0.2895], ["F", "2i", 0.094, 0.9279, 0.4283], ["F", "2i", 0.2748, 0.2414, 0.5177], ["F", "2i", 0.3582, 0.6529, 0.2584], ["F", "2i", 0.358, 0.6261, 0.3972]], "relaxed_in": "r²SCAN+rVV10", "before_relaxation": {"source": "a measured one from the Crystallography Open Database", "space_group": "P-1", "cell": {"a": 5.982, "b": 7.576, "c": 19.295, "alpha": 96.91, "beta": 91.74, "gamma": 93.07}, "sites": [["C", "2i", 0.0024, 0.0786, 0.0209], ["C", "2i", 0.017, 0.2147, 0.061], ["C", "2i", 0.0299, 0.3813, 0.1052], ["C", "2i", 0.0625, 0.6461, 0.6829], ["C", "2i", 0.0806, 0.1498, 0.6196], ["C", "2i", 0.0893, 0.1372, 0.6898], ["C", "2i", 0.0897, 0.6621, 0.6136], ["C", "2i", 0.2212, 0.6757, 0.8065], ["C", "2i", 0.2401, 0.6954, 0.7313], ["C", "2i", 0.2593, 0.2293, 0.5897], ["C", "2i", 0.2755, 0.2012, 0.7324], ["C", "2i", 0.2832, 0.1773, 0.8081], ["C", "2i", 0.2884, 0.7279, 0.5916], ["C", "2i", 0.4404, 0.7612, 0.7081], ["C", "2i", 0.4418, 0.2951, 0.6305], ["C", "2i", 0.4478, 0.2802, 0.6998], ["C", "2i", 0.4632, 0.7784, 0.639], ["C", "2i", 0.4802, 0.8856, 0.0993], ["C", "2i", 0.4852, 0.7181, 0.0557], ["C", "2i", 0.4907, 0.5777, 0.019], ["H", "2i", 0.0281, 0.372, 0.4186], ["H", "2i", 0.074, 0.3976, 0.3023], ["H", "2i", 0.0822, 0.5429, 0.9104], ["H", "2i", 0.1762, 0.4409, 0.1021], ["H", "2i", 0.3058, 0.7386, 0.5446], ["H", "2i", 0.3371, 0.9365, 0.0924], ["H", "2i", 0.4022, 0.1754, 0.3762], ["H", "2i", 0.4032, 0.0324, 0.914], ["H", "2i", 0.4397, 0.2061, 0.2604], ["O", "2i", 0.0068, 0.6468, 0.8226], ["O", "2i", 0.1285, 0.1924, 0.8457], ["O", "2i", 0.3759, 0.6876, 0.848], ["O", "2i", 0.4865, 0.137, 0.8276], ["F", "2i", 0.0838, 0.9474, 0.2826], ["F", "2i", 0.0987, 0.9193, 0.4194], ["F", "2i", 0.2508, 0.2415, 0.5222], ["F", "2i", 0.3669, 0.646, 0.262], ["F", "2i", 0.3848, 0.6254, 0.3985]]}}, "values": {"formation_energy_eV_per_atom": -0.314, "energy_above_hull_meV_per_atom": 422, "cohesive_energy_eV_per_atom": 5.34, "band_gap_eV": 2.71, "gap_is_direct": false, "least_direct_gap_eV": 2.77, "density_g_per_cm3": 1.7, "volume_Å3_per_atom": 10.47, "magnetic_order": "none", "covalent_groups_of_non_metals_per_formula_unit": {"C20H14O4": 1, "C20H4F10O4": 1}, "dimensions_of_bonding": 0, "is_polar": false, "nearest_neighbours_Å": {"C–H": 1.08, "C–C": 1.21, "C–O": 1.21, "C–F": 1.33}, "neighbours": {"C1 and C20": "2 C at 1.21 to 1.35 Å (179 to 180° apart)", "C2 and C19": "2 C (1 at 1.21 and 1 at 1.44 to 1.45 Å) (177 to 178° apart)", "C3 and C18": "2 H at 1.09 Å (109 to 110° apart), 1 C at 1.44 to 1.45 Å and 1 O at 1.45 to 1.46 Å (C–C–O 111 to 112°)", "C4, C7, C13, C14 and C17": "1 H at 1.08 Å and 2 C at 1.39 to 1.40 Å (C–C–C 120°)", "C5, C6, C10, C15 and C16": "1 F at 1.33 Å and 2 C at 1.38 to 1.40 Å", "C8 and C12": "2 O at 1.21 to 1.34 Å (124 to 126° apart) and 1 C at 1.49 Å", "C9 and C11": "3 C at 1.39 to 1.49 Å", "H1, H2, H3, H4, H5, H6, H7, H8 and H9": "1 C at 1.08 to 1.09 Å", "O1 and O4": "2 C at 1.34 to 1.46 Å (116° apart)", "O2 and O3": "1 C at 1.21 Å", "F1, F2, F3, F4 and F5": "1 C at 1.33 Å"}, "lowest_mixture_of_other_formulas": [{"formula": "C", "share_of_atoms": 0.5}, {"formula": "(H3O)(HF)F", "space_group": "P2_1/c", "share_of_atoms": 0.276, "formation_energy_eV_per_atom": -1.46, "structure_is_from": "the Materials Project"}, {"formula": "(H3O)(HF)3F", "space_group": "P-1", "share_of_atoms": 0.145, "formation_energy_eV_per_atom": -1.541, "structure_is_from": "the Materials Project"}, {"formula": "CO2", "space_group": "Pa-3", "share_of_atoms": 0.079, "formation_energy_eV_per_atom": -1.384, "structure_is_from": "the Materials Project"}], "energy_above_that_mixture_meV_per_atom": 422}, "measured": ["Measured at 295 K: a = 5.982 Å, b = 7.576 Å, c = 19.295 Å, α = 96.91°, β = 91.74° and γ = 93.07° (Journal of the American Chemical Society, 2006; COD 4101239). The relaxed volume is 8.1% smaller. In the measured cell, the relaxed fractional coordinates put every atom but H within 0.22 Å of its measured place, and every H within 0.38 Å. A measured place of H is often rough, above all where it was found with X-rays, which hardly see H and put it too near the atom that it is bonded to."], "notes_on_the_results": {"notes": ["DFT reaches this structure both by itself and after a learned potential has taken the relaxation's first steps. No distortion of lower symmetry was looked for, except any that an order of spins or orbitals brings, so the crystal may be unstable against one.", "Its volume ends 8% smaller than in the measured structure from which it began. The calculation leaves out thermal and zero-point expansion.", "The strongest bonds, judged by their lengths, form separate C₂₀H₁₄O₄ and C₂₀H₄O₄F₁₀ groups, and the shortest contact between those is H–F at 2.44 Å. Between atoms other than H it is F–F at 2.76 Å.", "No moments survive from a start with parallel spins.", "The band gap is indirect, from the zone-boundary point k = (0, 0, 0.5) to the zone-boundary point k = (0.5, 0, −0.5). The least direct gap lies at the zone-boundary point k = (0, 0, 0.5). Here k is in the reciprocal axes of the conventional cell."]}, "run_times": {"relaxation_and_ground_state": ["The learned potential PET-MAD, first guess at the structure, which DFT may not use (76 atoms): 75 s on 4 vCPUs (AMD EPYC).", "r²SCAN+rVV10 single point, 2 runs (76 atoms, 12 k-points, spin-polarised): 21 to 41 s each on 16 vCPUs (Intel Xeon).", "r²SCAN+rVV10 relaxation, 4 runs (76 atoms): from 11 s (12 k-points, 2 steps) to 66 s (12 k-points, 15 steps) on 16 vCPUs (Intel Xeon), summing to 3.0 min.", "r²SCAN+rVV10 single point with band energies, 2 runs (76 atoms, 12 k-points): 20 s (bands at 14 k-points) and 34 s (bands at 55 k-points) on 16 vCPUs (Intel Xeon).", "Together these used 84 vCPU-minutes."]}}